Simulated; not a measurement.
{"formula": "Ti5CoGa4", "space_group": "P4/mmm", "property": "electric field gradients and quadrupole couplings", "method": {"name": "r²SCAN", "program": "dft", "known_error": "In our tests on 74 crystals, none a known magnet or with a U, 83 quadrupole couplings lay typically 10% from the measured ones, but small ones can be far off, and in four salts with nearly degenerate d orbitals Fe's Mössbauer splittings were mostly 1.6 to 3 times too large."}, "notes": ["The gradients are for atoms at rest. Vzz is the tensor's principal value of largest size. A coupling is the size of eQVzz/h, for the isotope's tabulated quadrupole moment Q (Stone, IAEA, INDC(NDS)-0833, 2021). A site's number counts its element's sites in the structure's order.", "The gradients are those of the magnetic state, whose order, uneven filling of the orbitals or slight distortion can give a site a gradient or an asymmetry that the structure's symmetry forbids. Where it makes a site's atoms differ, the largest is given. An NQR line leaves out the hyperfine field of that order, which would split it.", "The remaining notes are on the crystal's structure and ground state.", "r²SCAN puts the magnetic metals Cr, Fe and Co too low in energy beside many of their compounds, so one that has been made can seem unstable, most of all where that element is among its competing phases.", "r²SCAN can give a metal moments that are too large, or that the real one lacks, and can choose the wrong order."], "caution": "Some of these results are doubtful; see the notes after them.", "values": {"sites": {"Ti1": {"Vzz_1e21_V_per_m2": 3.01, "asymmetry": 0.0, "isotope": "49Ti", "quadrupole_coupling_size_MHz": 18.0, "highest_NQR_line_MHz": 3.85}, "Ti2": {"Vzz_1e21_V_per_m2": 3.1, "asymmetry": 0.0, "isotope": "49Ti", "quadrupole_coupling_size_MHz": 18.5, "highest_NQR_line_MHz": 3.97}, "Ti3": {"Vzz_1e21_V_per_m2": 1.26, "asymmetry": 0.0, "isotope": "49Ti", "quadrupole_coupling_size_MHz": 7.54, "highest_NQR_line_MHz": 1.62}, "Co": {"Vzz_1e21_V_per_m2": 0.41, "asymmetry": 0.0, "isotope": "59Co", "quadrupole_coupling_size_MHz": 4.15, "highest_NQR_line_MHz": 0.888}, "Ga1": {"Vzz_1e21_V_per_m2": -8.66, "asymmetry": 0.0, "Vzz_axis": "along c", "isotope": "69Ga", "quadrupole_coupling_size_MHz": 35.8, "highest_NQR_line_MHz": 17.9}, "Ga2": {"Vzz_1e21_V_per_m2": -7.1, "asymmetry": 0.0, "Vzz_axis": "along c", "isotope": "69Ga", "quadrupole_coupling_size_MHz": 29.4, "highest_NQR_line_MHz": 14.7}}}, "structure": {"cell": {"a": 2.819, "c": 18.915}, "sites": [["Ti", "1a", 0, 0, 0], ["Ti", "2g", 0, 0, 0.2077], ["Ti", "2g", 0, 0, 0.415], ["Co", "1d", 0.5, 0.5, 0.5], ["Ga", "2h", 0.5, 0.5, 0.1038], ["Ga", "2h", 0.5, 0.5, 0.3105]], "relaxed_in": "r²SCAN", "starting_structure": "a calculated one from the Alexandria database"}, "ground_state": {"method": "r²SCAN", "program": "dft", "energy_above_hull_meV_per_atom": 49, "magnetic_order": "antiferromagnetic", "kind_of_order_is_decided_in_this_method": false}, "notes_on_the_results": {"notes": ["By Löwdin's projections, Ga1's p orbital along the axis of Vzz holds 1.01 electrons, and the two across it 0.76 each on average; Ga2's p orbital along the axis of Vzz holds 1.01 electrons, and the two across it 0.78 each on average. These counts move charge from anions to cations, so they compare only between sites with like neighbours, and to about 0.03 electron. In our tests such counts followed large changes of a gradient, but not always those of about 10%.", "At Ti1, Ti2, Ti3 and Co, a coarser mesh of k-points may change the gradient by up to a quarter, or by 0.04 × 10²¹ V/m² where it is small.", "The remaining notes are on the crystal's structure and ground state.", "The magnetic order is undecided, since the lowest states are too close to rank with confidence."]}, "run_times": {"this_property": ["r²SCAN single point with electric field gradients, 2 runs (20 atoms, spin-polarised): 83 s (324 k-points) and 88 s (648 k-points) on 16 vCPUs (AMD EPYC).", "r²SCAN single point (20 atoms, 648 k-points, spin-polarised): 2.1 min on 16 vCPUs (AMD EPYC).", "Together these used 79 vCPU-minutes."]}}